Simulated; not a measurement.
{"formula": "Mg2ScMoO6", "space_group": "P1", "property": "lattice thermal conductivity", "of": {"temperature_K": 600}, "method": {"name": "the phonons' Boltzmann equation with three-phonon, four-phonon and isotope scattering but none by spins, and wave-like tunnelling between branches, on forces from r²SCAN+U", "program": "The DFT code, phono3py 4.13 and FourPhonon 1.3, with our own scripts for the force constants", "known_error": "Our test against measurement left out runs that failed such a check."}, "notes": ["The crystal is taken as perfectly ordered, and any mixing of its elements on one kind of site, as in a solid solution, would usually lower the conductivity, and greatly if their masses differ widely.", "The forces are those of the antiferromagnetic state that was calculated, at 0 K. Heat that the spins carry is left out, and so is their scattering of phonons. That scattering would lower the lattice's part, above all where the spins are disordered. In our test at 300 K, MnF₂, MnO and MnTe, and NiO and Fe₂O₃ with a U, came out at 0.7 to 1.4 times their measured conductivities, but Cr₂O₃ at 3.4 times.", "An element's sites are numbered in the order in which the structure lists them.", "Wavevectors q are in the reciprocal axes of the conventional cell.", "The remaining notes are on the crystal's structure and ground state.", "The gap in r²SCAN+U may be too narrow, but a U on Mo or W can also open a gap in a crystal that is really a metal.", "r²SCAN+U can choose the wrong magnetic order, or give one to a crystal that really has none.", "A U can give moments to a compound with one d electron that really has none, as it does the metal SrVO₃, and VO₂, whose ions really pair."], "caution": "Some of these results are doubtful; see the notes after them.", "structure": {"cell": {"a": 5.16, "b": 5.182, "c": 5.53, "alpha": 62.11, "beta": 62.74, "gamma": 60.69}, "sites": [["Mg", "1a", 0, 0, 0], ["Mg", "1a", 0.4944, 0.5126, 0.5021], ["Sc", "1a", 0.7894, 0.7923, 0.6393], ["Mo", "1a", 0.2901, 0.306, 0.1204], ["O", "1a", 0.0919, 0.3983, 0.8323], ["O", "1a", 0.1786, 0.9259, 0.3203], ["O", "1a", 0.3876, 0.6948, 0.8248], ["O", "1a", 0.5521, 0.2087, 0.3146], ["O", "1a", 0.6764, 0.0984, 0.8289], ["O", "1a", 0.9053, 0.584, 0.3127]], "relaxed_in": "r²SCAN+U (U = 2.7 eV on Mo)", "starting_structure": "a calculated one from the Alexandria database"}, "values": {"conductivity_W_per_m_K": null}, "ground_state": {"method": "r²SCAN+U", "program": "dft", "energy_above_hull_meV_per_atom": 50, "magnetic_order": "antiferromagnetic"}, "notes_on_the_results": {"notes": ["The conductivity isn't settled, since the fitted force constants miss the cubic forces by 30.6%, where the limit is 25%. That is a failure of the fit, which in a magnet or a metal can come of the electrons changing their state as the atoms move.", "The solution itself came to 3.67 W/(m K), as a mean over directions. That and the figures below may be far off, and count as no values. The force constants were fitted to the forces in 142 randomly displaced supercells, with Born charges found by perturbation theory with PBEsol+U, on the crystal as relaxed in that, with a U of 4.38 eV on Mo.", "By direction, the solution came to 3.77 W/(m K) along a, 3.71 along b and 3.50 along c, and its principal values are 3.50, 3.63 and 3.89. The lowest lies 8° from c.", "The heat capacity is 3.52 MJ/(m³ K). In displacements as large as classical thermal motion's, the cubic forces are 23% of the harmonic ones. The strongest bonds set that figure, which says little of a loosely held atom. Over all the modes, most of which carry little heat, the phonons' widths are on average 4.4% of their frequencies. Four-phonon collisions make 7% of the scattering of those that carry the heat.", "Half of the heat is carried by phonons below 91 cm⁻¹, and nine tenths below 217, in a spectrum that reaches 809. Half is carried by free paths of over 13 nm, in modes that hold 0.67% of the heat capacity. Half is carried by phonons that are faster than 4.0 km/s, and half by those that live longer than 2.6 ps. These medians follow whichever modes still carry the heat, so more scattering can raise them.", "By frequency, in steps of 50 cm⁻¹ from zero, the shares of the heat are 18, 39, 26, 6, 3, 2 and 2%, with 4% above 350. By branch, counted from the lowest at each wavevector, the first 6 carry 26, 32, 28, 2, 2 and 2%, and the other 24 together 9%.", "These are the 8 modes with the largest shares of the heat on this mesh of 1,089 wavevectors, each with its number of equivalent wavevectors, its frequency, speed and lifetime, and their joint share: branch 3 at q = (0, 0, 1/9), ×2, 61 cm⁻¹, 7.5 km/s, 10 ps, 2.6%; branch 3 at q = (1/11, 0, 0), ×2, 57 cm⁻¹, 7.8 km/s, 8.8 ps, 2.3%; branch 3 at q = (0, 1/11, 0), ×2, 57 cm⁻¹, 7.9 km/s, 8.6 ps, 2.2%; branch 3 at q = (1/11, 1/11, 1/9), ×2, 63 cm⁻¹, 7.8 km/s, 7.1 ps, 2.0%; branch 2 at q = (1/11, 1/11, 0), ×2, 39 cm⁻¹, 4.3 km/s, 20 ps, 1.6%; branch 1 at q = (0, 1/11, 1/9), ×2, 35 cm⁻¹, 4.3 km/s, 19 ps, 1.5%; branch 3 at q = (1/11, 1/11, 0), ×2, 65 cm⁻¹, 8.0 km/s, 5.7 ps, 1.5%; branch 1 at q = (1/11, 1/11, 0), ×2, 29 cm⁻¹, 4.4 km/s, 18 ps, 1.4%. The modes nearest Γ also stand for the longer waves that the mesh misses, so their shares, and those of the lowest frequencies, depend on the mesh.", "It would be 6% higher without four-phonon scattering, the same with one isotope of each element, and the same by relaxation times, which treat every collision as resisting the flow. Tunnelling between modes gives 21% of it, or 0.77 W/(m K), which is left out of the shares of the heat above. Our own correction for the longest sound waves, which phono3py's mesh samples poorly, gives 11% of the conductivity. In grains of 100 nm, whose walls scatter every phonon, it is 3.12 W/(m K), or 85% as much. That includes 0.77 W/(m K) of tunnelling, which was calculated again with the walls' scattering added to the modes' widths. Of the heat in those grains, tunnelling aside, half is carried below 102 cm⁻¹ and nine tenths below 273, and the lowest three branches carry 82%. With tunnelling, the conductivity within such a grain is 3.21 W/(m K) along a, 3.17 along b and 2.96 along c. Tunnelling isn't calculated again for the mean values without four-phonon scattering and with one isotope of each element, but is held at 0.77 W/(m K).", "By the fitted force constants, the lowest optical mode at Γ is 213 cm⁻¹, with 40% of its kinetic energy on Mg (33% on Mg1), 23% on O (11% on O4), 18% on Mo and 18% on Sc; and the lowest mode of the waves that double the cell, at q = (1/2, 1/2, 0), is 121 cm⁻¹, with 51% of its kinetic energy on Mo, 28% on O and 17% on Mg (10% on Mg1). A mode can be low because its atoms are heavy, so these shares needn't show which atom is held most loosely.", "At 600 K its phonons are strongly damped. Heat then also shifts their frequencies, which is left out, and can change the value by a third or more.", "A separate calculation of its harmonic spectrum, by frozen waves, found no imaginary mode at its own wavevectors."]}, "run_times": {"this_property": ["Drawing of randomly displaced supercells: 5 s on 4 vCPUs (AMD EPYC).", "r²SCAN+U single point, 146 runs (spin-polarised): from 33 s (60 atoms, 12 k-points) to 5.8 min (100 atoms, 8 k-points) on 16 vCPUs (AMD EPYC), summing to 3.1 h.", "PBEsol+U single point, 4 runs (20 atoms, spin-polarised): from 13 s (24 k-points, light settings) to 33 s (48 k-points) on 4 vCPUs (AMD EPYC), summing to 81 s.", "PBEsol+U single point (20 atoms, 192 k-points, spin-polarised): 38 s on 16 vCPUs (AMD EPYC).", "PBEsol+U search for the lowest filling of the orbitals, 2 runs (20 atoms, 12 k-points, spin-polarised, light settings): 13 to 49 s each on 4 vCPUs (AMD EPYC).", "PBEsol+U relaxation (20 atoms, 48 k-points, spin-polarised, 8 steps): 21 s on 16 vCPUs (AMD EPYC).", "PBEsol+U single point with band energies, 2 runs (20 atoms, 192 k-points, spin-polarised): 39 s (bands at 14 k-points) and 58 s (bands at 134 k-points) on 16 vCPUs (AMD EPYC).", "PBEsol+U DFPT permittivity and Born charges with their ground state (20 atoms, 72 k-points, further k-points of its own for the field's response, spin-polarised): 1.9 min on 16 vCPUs (AMD EPYC).", "phono3py and FourPhonon, phonon Boltzmann transport with three-phonon scattering and randomly sampled four-phonon processes, after a fit of force constants to given forces (10 atoms, 1,089 three-phonon q-points): 24 min on 16 vCPUs (AMD EPYC).", "Together these used 57 vCPU-hours."]}}